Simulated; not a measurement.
{"title": "A matched pair for the selective deposition of Ru: RuO₄, with triazole as the inhibitor, on TiN(100) and on SiO₂", "precursor": "RuO₄ [ruthenium tetroxide]", "inhibitor": "triazole [1,2,4-triazole]", "co-reactant": "H₂ [hydrogen]", "series": ["Selective deposition: each precursor, after triazole [1,2,4-triazole], on two surfaces. The first is bare TiN(100), and the second is amorphous SiO₂ with 4.1 OH per nm²", "Selective deposition: RuO₄ [ruthenium tetroxide], after each inhibitor, on two surfaces. The first is bare TiN(100), and the second is amorphous SiO₂ with 4.1 OH per nm²"], "method": "Plane-wave PAW DFT, on periodic slabs. Learned potentials quenched any glass and proposed the poses and paths, and r²SCAN+rVV10 refined the lowest, so it gives the structures, bond lengths and charges. The other functionals' energies are single points on those structures, with hybrids only where the slab has a gap. A lower pose or path may exist, and only a few sorts of first reaction were searched. On a layer those were up to three sorts at what is left of the surface, and one attack on the inhibitor.", "known_errors": "Such calculations failed our test of whether they predict a measured selectivity. A kinetic rule, which we fixed beforehand, turned their energies into a call of growth on one surface, on the other, or with no selectivity. It was right for 22 of 50 published cases (44%), where always saying “no selectivity” is right for 25. Of the 25 selective cases it got 6 and had 3 backwards, and it called 9 of the other 25 selective. Where all the functionals agreed it was right for 19 of 38. On 24 further cases it got 11, as does that same guess. This tests the slabs, the energies and that rule together, and says nothing of any one energy's accuracy. The simpler comparisons of rates that are given here weren't tested themselves, and neither they nor the methods' agreement should be read as a forecast of whether or where a film grows. Each surface is one small, ideal patch, which is taken to stay as it is. A rate is that of the most reactive site that was found, however scarce, so a face with few such sites can seem as reactive as one with many. Steps, grain boundaries, dirt, later reactions, the precursor's decomposition in the gas and the growth of nuclei are left out, so a ratio of first steps' rates isn't a film's selectivity. This method's transition states missed our check against measurements: r²SCAN+rVV10 put 18 of 19, mostly of small molecules on silicon and metals, lower against the gas than experiments do, and was off by 0.38 eV on average (76% of their mean size, or 3.7 decades in a rate at 250 °C), and rev-vdW-DF2 by 0.30 eV (59%). A second check judged r²SCAN+rVV10's mean errors by pass marks that we fixed beforehand. Its measurements are mostly of small molecules, and its desorptions mostly of weakly bound ones, near 200 K. The 55 free-energy barriers to desorption from metals were 22% off, mostly too high, which passes, but is no better than guessing one value for all (rev-vdW-DF2 was 30% off, mostly too low, and misses). Without Au and Ag r²SCAN+rVV10's error is 32%, which would miss. The 31 on bare oxides and graphite were 18% off, which passes (rev-vdW-DF2 was 29% off, and misses). The 20 prefactors of desorption were 1.5 decades off, mostly too high, which only just passes, but is no better than guessing one value for all. The 16 free-energy barriers to a first reaction on metals were 26% off, mostly too low, which misses (rev-vdW-DF2 was 26% off, mostly too low, and misses). The 14 free-energy barriers to a layer's decomposition on metals were 51% off, mostly too high, which misses, and is no better than guessing one value for all (rev-vdW-DF2 was 50% off, and misses). The worst was four times too high, in a perfect layer that left its fragments no free site, and 3 more layers gave no value. The 10 chances that a precursor reacts at a collision were 4.2 decades off, too high in 8, which misses, and is no better than guessing one value for all (rev-vdW-DF2 was 4.0 decades off, too high in 8, and misses). About half of those references are our estimates from the dose that saturates a face, whereas the calculation is for its best site. The 12 chances that H₂ or CH₄ reacts at a collision with a metal were 1.6 decades off, too high in 12, which passes (rev-vdW-DF2 was 1.0 decades off, too high in 10, and passes). The 43 full layers' densities were 27% off, which misses. On metals the outcome was right for 42 of 43 molecules that react on heating, and 18 of 27 that leave whole, which misses. Another 5 of its slowest cases hadn't ended. No rate was checked for a precursor of Mo, Ru or Hf, on a native oxide, or for any precursor on a layer. The SiO₂ slab isn't in its lowest form. The values here count from the slab as it was prepared, unless they say otherwise.", "definitions": "Energies are electronic ones, in eV, with no zero-point term. A binding energy, a top and a reaction energy count from the surface and the molecule apart, and are negative where they lie lower. A reaction's top is its highest saddle, or what stands in for one, and its products may lie higher still. Its barrier is that top above the whole molecule's bound state, as it's given. No barrier was searched between that state and the gas or a path's start, so the desorption barrier is taken as the binding's size. A reaction's values are those of the site where its path was followed, and its product may lie lower at another. A table of the fastest reaction's rates takes each method's own fastest at each temperature. But on a layer each reaction's way in from the gas was followed too, and gives the top where it's the harder step. A layer's loss counts from the intact layer, with any co-reactant apart. It's that of one of the better-held molecules, so a weaker one may go sooner, and the last ones later. A method that has no value for it is given r²SCAN+rVV10's in the fates. Those and the uptakes are a freshly dosed layer's, before any co-reactant. A star marks what is bound to the surface, and ·H a molecule or ligand that has taken up a hydrogen.", "rates": {"about": "Rates are by transition-state theory, from each named method's energies on r²SCAN+rVV10's structures, with a value for each temperature. The spread is the range of the methods' logarithms. rev-vdW-DF2 and optB88-vdW are close kin, so their agreement shows little. Gases are ideal, with their translation, rigid rotation, symmetry number and spin. Calculated vibrations are r²SCAN+rVV10's harmonic ones, of the whole molecule and of the surface's light atoms that it engages. A small imaginary one counts as real, and any under 50 cm⁻¹ is raised to that. Vibrations from the clean face are r²SCAN+rVV10's harmonic ones for the same sort of state without the inhibitor, so they leave out any entropy that crowding takes. Estimated vibrations come from a rule of ours, which turns a gas's rigid motions into soft vibrations and is fitted to calculated ones, so their prefactors are only typical ones. On 919 calculated states, most of them outside that fit, it misses the free energy's thermal part by 12% on average (about 13-fold in a rate at 280 °C), and by far more with bulky ligands, so it's shifted to match a like calculated state where there is one. Every site is taken to cover 0.2 nm², to match the calculated one, to ignore its neighbours and to trap each molecule that strikes it while it's empty. Desorption follows from that by detailed balance. “At once” marks a constant over kT/h, about 10¹³ s⁻¹, where this theory fails and no spread is given. A reaction's rate is how fast an unreacted site is converted for good, if that were its only reaction. A product can fall back until its by-product leaves, or until a further step uses it up, which is assumed to take a second. Only the time that a site spends unreacted is counted, so a rate can exceed that step's. A layer's group that leaves as a molecule counts as lost only once it's in the gas. An H atom that splits off an arriving molecule on a metal is assumed not to return. The rate includes the wait for a molecule, so it can't exceed the collisions, and methods that all reach that limit may still differ on the barrier. Tunnelling, other conformers and a weakly bound molecule's free gliding are left out, so the spread isn't the whole error. These are single steps on an ideal face, and not rates of growth.", "celsius": [150, 250, 350], "pressures_Pa": {"precursor": 10, "inhibitor": 100, "co-reactant": 100}}, "surfaces": {"TiN(100)": {"is": "bare TiN(100)", "work_function_eV": {"r²SCAN+rVV10": 2.79}}, "SiO₂": {"is": "amorphous SiO₂ with 4.1 OH per nm²", "note": "This is one patch of 1.5 nm² of one glass, whose sites differ from each other and from other patches'. It has strained small rings, and hollows about 5 Å deep.", "slab's_band_edges_from_the_vacuum_eV": {"r²SCAN+rVV10": {"highest_filled": -8.15, "lowest_empty": -1.93}, "HSE06-D3(BJ)": {"highest_filled": -9.09, "lowest_empty": -1.75}}}}, "precursor_on_the_clean_surfaces": {"TiN(100)": {"cell": "1.16 nm², 104 atoms before the gas, 3×3 k-points and 540 eV", "doubts": ["Some of these results are doubtful; see the notes after them."], "whole_molecule": {"held_by": "4 bonds between its O and the face's Ti and 1 bond between its Ru and the face's N", "shortest_distances_Å": {"its O to the face's Ti": 1.73, "its Ru to the face's N": 1.98}, "its_most_stretched_bond": "Ru–O, by 22%", "bader_charge_of_the_bound_molecule_e": -2.63, "binding_energy_eV": {"r²SCAN+rVV10": -8.75, "rev-vdW-DF2": -7.29, "optB88-vdW": -7.72, "spread": "1.46 eV (17%)"}, "vibrations": "calculated", "desorption": {"log10_prefactor_per_second_at_250_C": 17.5, "log10_rate_constant_per_second": {"r²SCAN+rVV10": [-85.8, -66.1, -52.7], "rev-vdW-DF2": [-68.4, -51.9, -40.8], "optB88-vdW": [-73.5, -56.1, -44.3], "spread": [17.4, 14.2, 11.9]}}}, "fastest_reaction_by_r²SCAN+rVV10_at_250_C": {"equation": "RuO₄ → RuO₂* + O* + O*, in which further bonds part too", "doubts": ["Some of these results are doubtful; see the notes after them."], "sort": "scission of its Ru–O bond", "lengths_at_its_top_Å": {"Ru–O, parting": 2.93}, "bader_charge_of_the_gas's_atoms_at_its_end_e": -3.13, "reaction_energy_eV": {"r²SCAN+rVV10": -7.85, "rev-vdW-DF2": -6.43, "optB88-vdW": -6.95, "spread": "1.42 eV (18%)"}, "vibrations": "calculated", "log10_prefactor_per_second_at_250_C": 12.9, "notes_on_the_results": {"doubts": ["By r²SCAN+rVV10 at 250 °C its product mostly falls back, so its rate rests on the assumed further step, and would be higher if that is quicker.", "One of its bonds parts where no saddle was located, so its saddle is that of another stage.", "Bonds other than its own changed too, and the energies include that."]}}, "notes_on_the_results": {"doubts": ["The bound molecule has a bond far longer than in the gas (Ru–O, by 22%), so it's only loosely called whole."]}}, "SiO₂": {"cell": "1.45 nm², 101 atoms before the gas, 1×1 k-points and 540 eV", "whole_molecule": {"held_by": "no bond or hydrogen bond, going by distances", "shortest_distances_Å": {"its Ru to the face's O": 3.24}, "bader_charge_of_the_bound_molecule_e": -0.02, "binding_energy_eV": {"r²SCAN+rVV10": -0.64, "rev-vdW-DF2": -0.49, "optB88-vdW": -0.7, "HSE06-D3(BJ)": -0.7, "ωB97M-V": -0.62, "spread": "0.21 eV (33%)"}, "vibrations": "calculated", "desorption": {"log10_prefactor_per_second_at_250_C": 15.2, "log10_rate_constant_per_second": {"r²SCAN+rVV10": [8.9, 10.1, 10.9], "rev-vdW-DF2": [10.6, 11.5, 12.1], "optB88-vdW": [8.2, 9.5, 10.4], "HSE06-D3(BJ)": [8.2, 9.6, 10.5], "ωB97M-V": [9.1, 10.3, 11.1], "spread": [2.4, 2.0, 1.7]}}}, "fastest_reaction_by_r²SCAN+rVV10_at_250_C": {"equation": "O–H* + RuO₄ → O–RuO₃(OH)*", "doubts": ["Some of these results are doubtful; see the notes after them."], "sort": "addition of the face's O–H to its oxo ligand", "lengths_at_its_top_Å": {"O–H, parting": 1.39, "H–O, forming": 1.07, "Ru–O, forming": 2.22}, "bader_charge_of_the_gas's_atoms_at_its_end_e": -0.1, "reaction_energy_eV": {"r²SCAN+rVV10": 0.51, "rev-vdW-DF2": 0.62, "optB88-vdW": 0.41, "HSE06-D3(BJ)": 0.64, "ωB97M-V": 0.67, "spread": "0.26 eV (51%)"}, "vibrations": "calculated", "log10_prefactor_per_second_at_250_C": 11.0, "notes_on_the_results": {"doubts": ["By r²SCAN+rVV10 at 250 °C its product mostly falls back, so its rate rests on the assumed further step, and would be higher if that is quicker."]}}}}, "inhibitor_on_the_clean_surfaces": {"TiN(100)": {"cell": "1.16 nm², 104 atoms before the gas, 3×3 k-points and 510 eV", "whole_molecule": {"held_by": "1 bond between its N and the face's Ti and 1 hydrogen bond between its H and the face's N", "shortest_distances_Å": {"its N to the face's Ti": 2.24, "its H to the face's N": 2.14}, "bader_charge_of_the_bound_molecule_e": -0.03, "binding_energy_eV": {"r²SCAN+rVV10": -1.15, "rev-vdW-DF2": -1.03, "optB88-vdW": -1.11, "spread": "0.12 eV (10%)"}, "vibrations": "calculated", "desorption": {"log10_prefactor_per_second_at_250_C": 16.9, "log10_rate_constant_per_second": {"r²SCAN+rVV10": [4.4, 6.8, 8.4], "rev-vdW-DF2": [5.8, 7.9, 9.4], "optB88-vdW": [4.9, 7.2, 8.7], "spread": [1.4, 1.1, 1.0]}}}, "fastest_reaction_by_r²SCAN+rVV10_at_250_C": {"equation": "triazole → C₂H₂N₃* + H*, by N–H scission, with the H going to the face's N", "doubts": ["Some of these results are doubtful; see the notes after them."], "sort": "scission of its N–H bond at the face's N", "lengths_at_its_top_Å": {"N–H, parting": 1.29, "H–N, forming": 1.3}, "bader_charge_of_the_gas's_atoms_at_its_end_e": -0.37, "reaction_energy_eV": {"r²SCAN+rVV10": -1.38, "rev-vdW-DF2": -1.15, "optB88-vdW": -1.25, "spread": "0.23 eV (17%)"}, "vibrations": "calculated", "log10_prefactor_per_second_at_250_C": 12.9, "notes_on_the_results": {"doubts": ["By r²SCAN+rVV10 at 250 °C its H could return within a second, so its rate holds only if that H is carried off.", "Its reaction energy is that of a lower form of the product, to which no way was calculated."]}}, "other_reactions": [{"equation": "triazole → C₂H₂N₃* + H*, by N–H scission, on the face's metal atoms", "r²SCAN+rVV10": {"reaction_energy_eV": -1.84}}, {"equation": "triazole → C₂H₃N₃*, with its ring open", "r²SCAN+rVV10": {"reaction_energy_eV": -2.09}}]}, "SiO₂": {"cell": "1.45 nm², 101 atoms before the gas, 1×1 k-points and 540 eV", "whole_molecule": {"held_by": "2 hydrogen bonds between its N and the face's H and 1 hydrogen bond between its H and the face's O", "shortest_distances_Å": {"its N to the face's H": 1.81, "its H to the face's O": 1.92}, "bader_charge_of_the_bound_molecule_e": 0.07, "binding_energy_eV": {"r²SCAN+rVV10": -1.26, "rev-vdW-DF2": -1.18, "optB88-vdW": -1.33, "HSE06-D3(BJ)": -1.24, "ωB97M-V": -1.26, "spread": "0.15 eV (12%)"}, "vibrations": "calculated", "desorption": {"log10_prefactor_per_second_at_250_C": 17.3, "log10_rate_constant_per_second": {"r²SCAN+rVV10": [3.5, 6.2, 7.9], "rev-vdW-DF2": [4.5, 6.9, 8.6], "optB88-vdW": [2.6, 5.4, 7.3], "HSE06-D3(BJ)": [3.8, 6.4, 8.1], "ωB97M-V": [3.5, 6.2, 8.0], "spread": [1.9, 1.5, 1.3]}}}, "fastest_reaction_by_r²SCAN+rVV10_at_250_C": {"equation": "OH* + triazole → C₂H₂N₃* + H₂O", "sort": "condensation of its N–H with the face's O–H group", "lengths_at_its_top_Å": {"N–H, parting": 1.01, "Si–O, parting": 1.68, "H–O, forming": 2.32, "Si–N, forming": 2.07}, "reaction_energy_with_the_by_product_in_the_gas_eV": {"r²SCAN+rVV10": 0.5, "rev-vdW-DF2": 0.46, "optB88-vdW": 0.4, "HSE06-D3(BJ)": 0.43, "ωB97M-V": 0.46, "spread": "0.10 eV (20%)"}, "desorption_barrier_of_the_by_product_eV": {"r²SCAN+rVV10": 0.73, "rev-vdW-DF2": 0.71, "optB88-vdW": 0.74, "HSE06-D3(BJ)": 0.73, "ωB97M-V": 0.67, "spread": "0.07 eV (10%)"}, "vibrations": "calculated", "log10_prefactor_per_second_at_250_C": 11.4}, "other_reactions": [{"equation": "triazole → C₂H₂N₃* + H*, by N–H scission, opening one of the face's Si–O bonds", "r²SCAN+rVV10": {"reaction_energy_eV": -0.12}, "notes_on_the_results": {"doubts": ["At 250 °C its product mostly falls back."]}}]}}, "inhibitor_layers": {"TiN(100)": {"form": "a layer of C₂H₂N₃ from triazole, held by N–Ti bonds (triazole → C₂H₂N₃* + ½ H₂)", "molecules_in_the_cell": 10, "molecules_per_nm2": 5.6, "height_Å": 4.1, "bonds_to_the_face": {"N–Ti": {"for_each_molecule": 2.0, "mean_Å": 2.17}}, "share_of_the_face_hidden_from_above": 0.94, "widest_opening_from_above_Å": 1.1, "widest_opening_with_one_missing_Å": 1.8, "energy_of_adding_the_first_eV": {"r²SCAN+rVV10": -2.02, "rev-vdW-DF2": -1.78, "optB88-vdW": -1.92, "spread": "0.24 eV (12%)"}, "loss_by_H₂": {"equation": "C₂H₂N₃* + H₂ → triazole + H*", "doubts": ["Some of these results are doubtful; see the notes after them."], "note": "In r²SCAN+rVV10 its top is crossed far faster than this, and the rate is set by the escape of what leaves.", "reaction_energy_with_the_by_product_adsorbed_eV": {"r²SCAN+rVV10": 0.7, "rev-vdW-DF2": 0.77, "optB88-vdW": 0.8, "spread": "0.10 eV (14%)"}, "reaction_energy_with_the_by_product_in_the_gas_eV": {"r²SCAN+rVV10": 2.0, "rev-vdW-DF2": 1.84, "optB88-vdW": 2.01, "spread": "0.17 eV (8%)"}, "vibrations": "calculated", "log10_rate_per_molecule_per_second": {"r²SCAN+rVV10": [-15.3, -10.7, -7.5], "rev-vdW-DF2": [-13.4, -9.1, -6.3], "optB88-vdW": [-15.5, -10.8, -7.7], "spread": [2.1, 1.7, 1.4]}, "notes_on_the_results": {"doubts": ["The layer is crowded, in that its weakest molecule gains 0.5 eV less than a lone one in r²SCAN+rVV10. Any one molecule's loss can relieve that, so a fast loss may only thin the layer."]}}}, "SiO₂": {"form": "a layer of C₂H₂N₃ from triazole, held by N–Si bonds, in place of some of the face's OH (triazole + OH* → C₂H₂N₃* + H₂O)", "molecules_in_the_cell": 5, "molecules_per_nm2": 3.4, "height_Å": 2.0, "bonds_to_the_face": {"N–Si": {"for_each_molecule": 1.0, "mean_Å": 1.75}}, "hydrogen_bonds": {"the face's O–H to its N": {"for_each_molecule": 0.2, "mean_Å": 1.77}}, "share_of_the_face_hidden_from_above": 0.66, "widest_opening_from_above_Å": 3.5, "widest_opening_with_one_missing_Å": 3.4, "face's_protons_left_in_the_cell": {"O–H": 1}, "energy_of_adding_the_first_eV": {"r²SCAN+rVV10": 0.08, "rev-vdW-DF2": 0.05, "optB88-vdW": -0.01, "HSE06-D3(BJ)": 0.02, "ωB97M-V": 0.09, "spread": "0.10 eV"}, "loss_by_heat": {"equation": "C₂H₂N₃* + H* → triazole", "doubts": ["Some of these results are doubtful; see the notes after them."], "reaction_energy_with_the_by_product_in_the_gas_eV": {"r²SCAN+rVV10": 2.02, "rev-vdW-DF2": 1.86, "optB88-vdW": 2.08, "HSE06-D3(BJ)": 1.97, "ωB97M-V": 2.05, "spread": "0.22 eV (11%)"}, "vibrations": "calculated", "log10_rate_per_molecule_per_second": {"r²SCAN+rVV10": [-5.5, -1.1, 1.9], "rev-vdW-DF2": [-3.6, 0.4, 3.2], "optB88-vdW": [-6.2, -1.7, 1.4], "HSE06-D3(BJ)": [-4.9, -0.6, 2.3], "ωB97M-V": [-5.9, -1.4, 1.6], "spread": [2.6, 2.1, 1.8]}, "notes_on_the_results": {"doubts": ["Another proposed path, which might be lower, came to nothing in DFT.", "The step C₂H₂N₃* + H* → triazole uses up a cell's 1 remaining acidic H, so by itself it can take at most 1 of its 5 molecules, and only thins the layer.", "The layer is crowded, in that its weakest molecule gains 0.6 eV less than a lone one in r²SCAN+rVV10. Any one molecule's loss can relieve that, so a fast loss may only thin the layer."]}}, "loss_by_H₂": {"equation": "C₂H₂N₃* + H₂ → triazole + H*", "doubts": ["Some of these results are doubtful; see the notes after them."], "reaction_energy_with_the_by_product_in_the_gas_eV": {"r²SCAN+rVV10": 0.73, "rev-vdW-DF2": 0.61, "optB88-vdW": 0.79, "HSE06-D3(BJ)": 0.6, "ωB97M-V": 0.78, "spread": "0.19 eV (26%)"}, "vibrations": "calculated", "log10_rate_per_molecule_per_second": {"r²SCAN+rVV10": [-12.2, -9.3, -7.2], "rev-vdW-DF2": [-11.7, -8.8, -6.9], "optB88-vdW": [-12.9, -9.8, -7.7], "HSE06-D3(BJ)": [-12.0, -9.1, -7.1], "ωB97M-V": [-14.9, -11.4, -9.0], "spread": [3.2, 2.6, 2.1]}, "notes_on_the_results": {"doubts": ["The layer is crowded, in that its weakest molecule gains 0.6 eV less than a lone one in r²SCAN+rVV10. Any one molecule's loss can relieve that, so a fast loss may only thin the layer."]}}, "notes_on_the_results": {"doubts": ["By r²SCAN+rVV10 this form wouldn't be taken up in 100 s at 100 Pa and then stay for a second, between 100 and 300 °C, so the layer may not form.", "At 200 °C, with the inhibitor at 100 Pa and what it gives off at 0.1 Pa, this layer's free energy is about 1.7 eV a cell above that of a layer of 1 molecule, by r²SCAN+rVV10 and a lone molecule's thermal terms. So it would fill only with more of the inhibitor, or less of that gas."]}}}, "precursor_on_a_full_layer": {"TiN(100)": {"cell": "1.78 nm², with 230 atoms in the slab and its layer, 2×2 k-points and a cutoff of 540 eV", "whole_molecule": {"held_by": "no bond or hydrogen bond, going by distances", "shortest_distances_Å": {"its O to an inhibitor's H": 2.38}, "height_of_its_Ru_above_the_undisturbed_layer's_highest_heavy_atom_Å": 2.3, "bader_charge_of_the_bound_molecule_e": -0.13, "binding_energy_eV": {"r²SCAN+rVV10": -0.53, "rev-vdW-DF2": -0.4, "optB88-vdW": -0.54, "spread": "0.14 eV (26%)"}, "vibrations": "estimated", "desorption": {"log10_prefactor_per_second_at_250_C": 15.4, "log10_rate_constant_per_second": {"r²SCAN+rVV10": [10.4, 11.4, 12.0], "rev-vdW-DF2": [12.0, 12.7, 13.1], "optB88-vdW": [10.3, 11.3, 12.0], "spread": [1.7, 1.4, 1.1]}}}, "other_reactions": [{"equation": "[C₂HN₃]H* + RuO₄ → [C₂HN₃]ORuO₂(OH)*, where the inhibitor's group is in square brackets", "r²SCAN+rVV10": {"reaction_energy_eV": -1.98}}]}, "SiO₂": {"note": "These take the layer as given, though r²SCAN+rVV10 doesn't show it to stay at 150 or 250 or 350 °C.", "cell": "1.45 nm², with 126 atoms in the slab and its layer, 1×1 k-points and a cutoff of 540 eV", "whole_molecule": {"held_by": "no bond or hydrogen bond, going by distances", "shortest_distances_Å": {"its Ru to an inhibitor's N": 3.0}, "height_of_its_Ru_above_the_undisturbed_layer's_highest_heavy_atom_Å": -0.6, "bader_charge_of_the_bound_molecule_e": -0.06, "binding_energy_eV": {"r²SCAN+rVV10": -0.54, "rev-vdW-DF2": -0.37, "optB88-vdW": -0.53, "HSE06-D3(BJ)": -0.51, "spread": "0.17 eV (31%)"}, "vibrations": "estimated", "desorption": {"log10_prefactor_per_second_at_250_C": 15.4, "log10_rate_constant_per_second": {"r²SCAN+rVV10": [10.3, 11.3, 11.9], "rev-vdW-DF2": [12.3, 12.9, "at once"], "optB88-vdW": [10.4, 11.4, 12.0], "HSE06-D3(BJ)": [10.7, 11.6, 12.2], "spread": [2.0, 1.6, null]}}}, "fastest_reaction_by_r²SCAN+rVV10_at_250_C": {"equation": "[C₂HN₃]H* + RuO₄ → [C₂HN₃]ORuO₂(OH)*, where the inhibitor's group is in square brackets", "sort": "an attack at a C–H bond of the inhibitor's, whose carbon is bonded to N", "lengths_at_its_top_Å": {"C–H, parting": 1.18, "H–O, forming": 1.52, "C–O, forming": 1.68}, "reaction_energy_eV": {"r²SCAN+rVV10": -1.63, "rev-vdW-DF2": -1.28, "optB88-vdW": -1.36, "HSE06-D3(BJ)": -2.39, "spread": "1.11 eV (68%)"}, "vibrations": "calculated and estimated", "log10_prefactor_per_second_at_250_C": 11.7}, "other_reactions": [{"equation": "O–H* + RuO₄ → O–RuO₃(OH)*", "doubts": ["Some of these results are doubtful; see the notes after them."], "r²SCAN+rVV10": {"reaction_energy_eV": 1.22}, "notes_on_the_results": {"doubts": ["At 250 °C its product mostly falls back.", "Its saddle wasn't followed down to the reactants and the products.", "Other bonds changed too, or an inhibitor was pushed up, and the energies include that."]}}]}}, "precursor_on_a_layer_with_one_molecule_missing": {"TiN(100)": {"cell": "1.78 nm², with 223 atoms in the slab and its layer, 2×2 k-points and a cutoff of 540 eV", "not_searched": ["No further reaction was searched, since in the learned potential the precursor reacts freely with the face itself."], "whole_molecule": {"held_by": "bonding of its O to the face's Ti", "shortest_distances_Å": {"its O to the face's Ti": 1.76}, "height_of_its_Ru_above_the_undisturbed_layer's_highest_heavy_atom_Å": -1.1, "bader_charge_of_the_bound_molecule_e": -1.98, "binding_energy_eV": {"r²SCAN+rVV10": -5.55, "rev-vdW-DF2": -4.32, "optB88-vdW": -4.82, "spread": "1.23 eV (22%)"}, "vibrations": "estimated", "desorption": {"log10_prefactor_per_second_at_250_C": 17.8, "log10_rate_constant_per_second": {"r²SCAN+rVV10": [-48.1, -35.5, -26.9], "rev-vdW-DF2": [-33.3, -23.5, -16.9], "optB88-vdW": [-39.3, -28.4, -21.0], "spread": [14.8, 12.0, 10.0]}}}}, "SiO₂": {"note": "These take the layer as given, though r²SCAN+rVV10 doesn't show it to stay at 150 or 250 or 350 °C.", "cell": "1.45 nm², with 121 atoms in the slab and its layer, 1×1 k-points and a cutoff of 540 eV", "whole_molecule": {"held_by": "no bond or hydrogen bond, going by distances", "shortest_distances_Å": {"its O to an inhibitor's H": 2.18}, "height_of_its_Ru_above_the_undisturbed_layer's_highest_heavy_atom_Å": -1.6, "bader_charge_of_the_bound_molecule_e": -0.05, "binding_energy_eV": {"r²SCAN+rVV10": -0.54, "rev-vdW-DF2": -0.4, "optB88-vdW": -0.57, "HSE06-D3(BJ)": -0.55, "spread": "0.17 eV (31%)"}, "vibrations": "estimated", "desorption": {"log10_prefactor_per_second_at_250_C": 15.4, "log10_rate_constant_per_second": {"r²SCAN+rVV10": [10.3, 11.3, 11.9], "rev-vdW-DF2": [12.0, 12.7, 13.1], "optB88-vdW": [9.9, 11.0, 11.7], "HSE06-D3(BJ)": [10.2, 11.2, 11.9], "spread": [2.1, 1.7, 1.4]}}}, "other_reactions": [{"equation": "O–H* + RuO₄ → O–RuO₃(OH)*", "r²SCAN+rVV10": {"reaction_energy_eV": 0.73}, "notes_on_the_results": {"doubts": ["At 250 °C its product mostly falls back."]}}]}}, "comparison": {"about": "These are calculated steps on ideal slabs, and no forecast of whether or where a film grows, even where the methods agree. A rule that we built on such steps called 22 of 50 published cases of selective deposition rightly (44%), where always saying “no selectivity” gets 25. What follows comes from the same states as the rates above. The precursor's uptake is how often an empty site gains it for at least a second. Where the bound molecule stays that long, every collision is assumed to count, less any that a calculated saddle before that state turns back. Otherwise it's the collisions times the chance of its likeliest reaction that leaves its central atom there. It has a range where a product can fall back or carry that atom off, or where the whole molecule, if it ignored its neighbours, would fill most sites but leaves within a second, as the further step that uses that state up takes a second or no time. Where r²SCAN+rVV10 has a by-product leave within that second, its calculated exit is the further step, and gives no range. By our own criterion the inhibitor stays where a lone molecule takes the layer's form within 100 s at 100 Pa, and then can't return to the gas within a second. A form that loses an H to a metal, or an acidic one to a bare metallic nitride's N or a metal's adsorbed O (whose hop to the metal is assumed), stays instead unless it's over 0.2 eV uphill in free energy, with that H adsorbed or gone as H₂ at 0.1 Pa, and always where we lack the H's energy. The layer is then taken to be complete, unless heat removes one of its molecules, or takes one over the top of a scission on a metal (other than a β hydrogen's), within a second, which may only thin it, and the precursor then has no rate. Nor has it where a form that wouldn't last crosses such a top, or loses one of two fragments other than H, sooner than it returns to the gas. Otherwise, where no form stays the surface is taken to be clean, though a few molecules may still break there, and where only another form does, whose layer wasn't calculated, the precursor has no rate. A layer is full by our own cut-off on what a further molecule gains, and a missing molecule's site is as it was before the inhibitor came. Further bonds, cross-links and reactions of a molecule's leftover ligands are left out, and only a few sorts of loss were searched. A form that has given off a by-product is assumed not to return, though on a hydroxylated oxide it might, by taking a neighbouring OH's proton.", "the_inhibitor's_fate": {"TiN(100)": {"note": "These leave out its decomposition, which has no calculated rate.", "r²SCAN+rVV10": ["stays unless it decomposes", "stays unless it decomposes", "stays unless it decomposes"], "rev-vdW-DF2": ["stays unless it decomposes", "stays unless it decomposes", "stays unless it decomposes"], "optB88-vdW": ["stays unless it decomposes", "stays unless it decomposes", "stays unless it decomposes"]}, "SiO₂": {"r²SCAN+rVV10": ["reacts too slowly to stay", "reacts too slowly to stay", "reacts too slowly to stay"], "rev-vdW-DF2": ["reacts too slowly to stay", "reacts too slowly to stay", "reacts too slowly to stay"], "optB88-vdW": ["reacts too slowly to stay", "reacts too slowly to stay", "is thinned by heat"], "HSE06-D3(BJ)": ["reacts too slowly to stay", "reacts too slowly to stay", "reacts too slowly to stay"], "ωB97M-V": ["reacts too slowly to stay", "reacts too slowly to stay", "reacts too slowly to stay"]}}, "log10_of_the_precursor's_uptake_on_TiN(100)_over_that_on_SiO₂": {"without the inhibitor": {"r²SCAN+rVV10": ["11.3 to 23.4", "10.0 to 22.0", "9.1 to 21.1"], "rev-vdW-DF2": ["12.2 to 24.7", "10.7 to 23.1", "9.6 to 21.9"], "optB88-vdW": ["10.1 to 22.2", "9.0 to 21.1", "8.2 to 20.3"], "spread": [2.5, 2.0, 1.6]}}, "at_250_C": {"the inhibitor": "By r²SCAN+rVV10, on TiN(100) the inhibitor stays unless it decomposes, and on SiO₂ it reacts too slowly to stay. On TiN(100) the layer's form lasts only if the H that it loses is carried off. On TiN(100) no rate is given for the layer's loss by heat. On SiO₂ the inhibitor would react in about 10^2.8 s, so a longer dose or a slightly lower barrier would leave some of it.", "without the inhibitor": "By r²SCAN+rVV10, on TiN(100) the precursor binds by 8.8 eV and stays, and is assumed to be taken up at every collision, which is an upper limit, as any barrier on its way in is left out. On TiN(100) its bound state already has a bond far longer than in the gas, and so is partly reacted. On SiO₂ the precursor is taken up by reacting (O–H* + RuO₄ → O–RuO₃(OH)*), at under 10^-10 s⁻¹, or at about 10^-6 s⁻¹ if that product, which can fall back, is used up at once. Its calculated uptake is at least tenfold faster on TiN(100) by all 3 methods."}}, "run_times": {"about": "Measured hours of all the calculations that this pair draws on, most of which other records share. A card is a GPU.", "programs": ["dft", "dft", "PET-MAD-S 1.6.0", "dft-python", "simple-dftd3 1.7"], "r²SCAN+rVV10": {"core_hours": 1265.47}, "rev-vdW-DF2": {"core_hours": 155.78}, "optB88-vdW": {"core_hours": 184.44}, "HSE06-D3(BJ)": {"core_hours": 45.16, "card_hours": 0.09}, "ωB97M-V": {"core_hours": 78.13, "card_hours": 0.17}, "searches, and other runs": {"core_hours": 611.72, "card_hours": 0.29}}}